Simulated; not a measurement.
{"formula": "Mg2FeIr5B2", "space_group": "P4/mbm", "property": "Bader charges", "method": {"name": "r²SCAN, with Bader's analysis of the density", "program": "our DFT code", "known_error": "In our tests on over 100 crystals, our DFT code's and VASP's mean charges of an element differed by 0.01 e in the median, and by about 0.3 e at most, in perchlorates, where our DFT code's match a calculation with all the electrons."}, "notes": ["Sites are numbered by element in the order of the structure's list, and are given only where an element's atoms differ by 0.05 e or more.", "A Bader charge is not an oxidation state: in a salt it's usually smaller, and in an alloy it also counts how the atoms share the space.", "Our own script averages the atoms' charges, and gives any maximum of the density on a bond between two like atoms of a non-metal or metalloid to those atoms.", "Electrons between the atoms, as in an electride, count as an atom's unless the density has a maximum there.", "The values leave out spin–orbit coupling.", "The remaining notes are on the crystal's structure and ground state.", "r²SCAN can give a metal moments that are too large, or that the real one lacks, and can choose the wrong order."], "structure": {"cell": {"a": 9.375, "c": 2.919}, "sites": [["Mg", "4g", 0.1766, 0.6766, 0], ["Fe", "2a", 0, 0, 0], ["Ir", "2c", 0, 0.5, 0.5], ["Ir", "8j", 0.0711, 0.2141, 0.5], ["B", "4g", 0.3742, 0.8742, 0]], "relaxed_in": "r²SCAN", "starting_structure": "a calculated one from the Materials Project"}, "values": {"mean_charges_e": {"Mg": 1.66, "Fe": 0.73, "Ir": -0.87, "B": 0.13}, "charges_of_unlike_sites_e": {"Ir1": -0.78, "Ir2": -0.89}, "mean_basin_volumes_Å3": {"Mg": 5.0, "Fe": 9.5, "Ir": 19.2, "B": 6.3}}, "ground_state": {"method": "r²SCAN", "program": "our DFT code", "energy_above_hull_meV_per_atom": 0, "magnetic_order": "antiferromagnetic"}, "run_times": {"this_property": ["Our DFT code, r²SCAN single point with Bader charges (40 atoms, 180 k-points, spin-polarised): 79 s on 16 vCPUs (AMD EPYC)."]}}